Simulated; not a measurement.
{"formula": "NiAs2", "space_group": "Pa-3", "property": "relaxed structure and formation energy", "method": {"name": "r²SCAN", "program": "dft", "known_error": "On compounds other than oxides and halides in our tests, it missed measured formation enthalpies by 0.06 eV per atom and volumes by 1.6% on average. Its competing phases and elements may have used any of our builds. Put on one zero, their energies agreed within 0.13 meV per atom in nine of ten, but about one magnetic run in fifty ended in another state."}, "notes": ["A learned potential took the relaxation's first steps, and DFT finished it. No distortion of lower symmetry was looked for, except any that an order of spins or orbitals brings, so the crystal may be unstable against one.", "The hull is built from a list of measured and predicted phases of these elements, in the same method. Most of those were relaxed by a learned potential and then loosely by DFT, which in a few left the potential's cell as it was.", "In our tests the cohesive energies of 22 transition metals missed by 0.4 eV per atom on average, and a compound carries its elements' errors in proportion.", "The states at the Fermi level are averaged over about 0.1 eV.", "The measured crystal that matches it was made under high pressure, and may be only metastable at normal pressure.", "The formation energy is relative to ferromagnetic fcc Ni and black As (not its usual form).", "A real form can lie above another if it is made at high pressure or temperature. DFT can also misrank two forms, as r²SCAN puts rutile above anatase, and hcp Co above bcc."], "values": {"formation_energy_eV_per_atom": -0.261, "energy_above_hull_meV_per_atom": 18, "cohesive_energy_eV_per_atom": 3.73, "band_gap_eV": 0.0, "states_at_fermi_level_per_eV_per_atom": 0.22, "unenhanced_sommerfeld_coefficient_mJ_per_K2_per_mol_of_atoms": 0.51, "density_g_per_cm3": 7.29, "volume_Å3_per_atom": 15.84, "magnetic_order": "none", "dimensions_of_bonding": 3, "is_polar": false, "nearest_neighbours_Å": {"Ni–As": 2.39}, "neighbours": {"Ni": "6 As at 2.39 Å [NiAs₆ octahedron, angles 85 to 95°]", "As": "3 Ni at 2.39 Å and 1 As at 2.43 Å"}, "lowest_mixture_of_other_formulas": [{"formula": "NiAs3", "space_group": "Im-3", "share_of_atoms": 0.667, "formation_energy_eV_per_atom": -0.191, "structure_is_by_analogy": true}, {"formula": "NiAs", "space_group": "P6_3/mmc", "share_of_atoms": 0.333, "formation_energy_eV_per_atom": -0.292, "structure_is_from": "the Materials Project"}], "energy_above_that_mixture_meV_per_atom": -36}, "measured": ["Measured at an unlisted temperature: a = 5.770 Å (Munson, Inorganic Chemistry, 1968; COD 9012502). That crystal was made under high pressure. The relaxed volume is 1.0% smaller. In the measured cell, the relaxed fractional coordinates put every atom within 0.02 Å of its measured place.", "Measured on NiAs2 (β, rammelsbergite, marcasite type, Pnnm): band gap 0.05 eV (ceramic, approximate thermal gap from 400-500 K data, sintered sample, resistivity versus temperature).", "Measured on NiAs2 (β, rammelsbergite, marcasite type, Pnnm): band gap 0.05 eV (ceramic, thermal gap, approximate, from data at 400-500 K, resistivity vs temperature).", "Measured: density 7.24 g/cm³ (pyrite, 298 K).", "Measured: volume 16.01 Å³/atom (diffraction)."], "structure": {"cell": {"a": 5.75}, "sites": [["Ni", "4a", 0, 0, 0], ["As", "8c", 0.3781, 0.3781, 0.3781]], "relaxed_in": "r²SCAN", "before_relaxation": {"source": "a measured one from the Crystallography Open Database", "space_group": "Pa-3", "cell": {"a": 5.77}, "sites": [["Ni", "4a", 0, 0, 0], ["As", "8c", 0.38, 0.38, 0.38]]}}, "notes_on_the_results": {"notes": ["Through its 6 As, Ni shares corners with 12 Ni (Ni–As–Ni 117°).", "The crystal lies 18 meV per atom above another structure of this formula, a measured one (COD 9012572) in space group Pnnm. That structure has a formation energy of −0.280 eV per atom and 16.3 Å³ per atom, and is listed with 6 atoms in its primitive cell. On its own mesh of k-points, that structure's gap is zero in r²SCAN.", "The relaxed crystal is itself among the listed phases, one from the Materials Project, and the Materials Project or the COD lists a sample in its space group.", "No lower state came from starting with parallel spins.", "It has no gap, as the valence and conduction bands overlap, by at least 0.37 eV."]}, "run_times": {"relaxation_and_ground_state": ["r²SCAN single point, 5 runs (12 atoms): from 10 s (250 k-points, light settings) to 18 s (250 k-points, spin-polarised, light settings) on 4 vCPUs (AMD EPYC), summing to 70 s.", "r²SCAN relaxation (12 atoms, 250 k-points, 4 steps): 7 s on 16 vCPUs (AMD EPYC).", "r²SCAN single point with band energies, 3 runs (12 atoms, 250 k-points): from 14 s (bands at 32 k-points) to 16 s (bands at 69 k-points) on 4 vCPUs (AMD EPYC), summing to 44 s.", "r²SCAN single point with band energies (12 atoms, 250 k-points, bands at 250 k-points): 19 s on 16 vCPUs (AMD EPYC).", "Together these used 15 vCPU-minutes."]}}